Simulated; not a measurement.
{"title": "Further dissociation, on bare Co(0001): first W(CO)₆ dissociates at its bond to CO; and in this step the fragment gives CO to the face", "sort": "further dissociation", "process": "Steps of this sort occur in chemical vapour and atomic layer deposition. These molecules and this surface are one of many combinations that were calculated for comparison, and need not be a working process.", "equation": "W(CO)₅* → W(CO)₄* + CO*", "notation": "A star marks what is bound to the surface. CO is carbonyl.", "surface": "bare Co(0001), carrying the product of W(CO)₆ → W(CO)₅* + CO*. Its W atom is bonded to three Co of the face's own", "molecules": ["W(CO)₆, hexacarbonyltungsten"], "series": [{"series": "on several surfaces: first W(CO)₆ dissociates at its bond to CO; and in this step the fragment gives CO to the face", "what_changes": "the surface", "here": "bare Co(0001)"}, {"series": "on bare Co(0001): first WL₆ dissociates at its bond to L; and in this step the fragment gives L to the face", "what_changes": "the ligand L", "here": "CO"}, {"series": "on bare Co(0001): W(CO)₆ loses one CO after another, the first as it arrives from the gas", "what_changes": "the number of ligands already lost", "here": 1}], "method": {"slab": "The slab was cut from the bulk crystal, with 4 atomic layers. The lowest 2 are held at the bulk's places. The cell has r²SCAN+rVV10's own lattice constants. For this record DFT relaxed all but the 32 held atoms of the slab's 77 (Co₆₄WC₆O₆), in a periodic cell of 9.85 by 9.85 Å at 120° (0.84 nm²) that is 25 Å high.", "dft": "Plane-wave PAW DFT in our DFT code, with a cutoff of 540 eV (around which the plane waves fade out), a 3×3 mesh of k-points shifted from Γ by 0.5 and 0.5 of a step, Gaussian smearing of 0.2 eV and a dipole correction. Structures were converged on r²SCAN+rVV10's own forces, to 0.03 eV/Å unless a doubt says otherwise, by our optimiser, in which a learned potential only chooses the next point. Each energy is then a single point with a search for lower electronic states, magnetic ones included. That search keeps the metal's magnetic order.", "search": "Paths were searched with the potential PET-MAD (PET-MAD-S 1.6, learned from r²SCAN without spin), with D3(BJ) added. From 12 choices of reacting atoms it relaxed 209 poses with the bonds half made, tried to climb from 24 of them to saddles, and drove the bonds from 20 other starts, and found 15 paths, repeats included. The choices were of these sorts: towards a Co atom bonded to one C, nine Co and one W; towards a Co atom bonded to one C, nine Co and one O; towards a Co atom bonded to nine Co; towards a Co atom bonded to nine Co and one W. A second learned potential made 137 further searches for saddles. 4 of the lowest paths were then tried in DFT. The record gives one that runs downhill from the gas if there is one, and otherwise the lowest, preferring those without side reactions. Each saddle has a negative curvature in DFT, and was followed down on both sides. A lower path, or another reaction altogether, may exist.", "zero_point_terms": "They are harmonic, from the vibrations of 8 atoms at and around the reacting bonds, with all the others held. Each is for r²SCAN+rVV10's own states, and needn't suit a method whose value is between others."}, "known_errors": ["This sort of step hasn't been checked against measurements. Where 17 of our saddles' energies from the gas were set against experiments, mostly for small molecules on silicon and metals, r²SCAN+rVV10 was off by 0.38 eV on average (70% of their mean size), and too low in 16. On the same structures the error was 0.30 eV (55%) in rev-vdW-DF2, 0.28 eV (51%) in RPBE.", "In 97 random steps of this kind, searched with one potential, a second search with twice the tries found a path more than 0.1 eV lower, or one with no barrier, in 16, where barriers averaged 0.9 eV. Three slower ones hadn't ended, and neither search can find a mechanism that wasn't among its routes.", "On our structures, mostly of non-metals, VASP's single points repeated 133 of r²SCAN+rVV10's barriers to 0.008 eV on average (1% of their mean size), and 159 reaction energies to 0.012 eV (1%). A finer k-mesh moved such values by under 0.01 eV on average (under 1%), and by 0.17 eV at most.", "Energies are electronic ones, extrapolated to no smearing, with no zero-point, thermal or entropy terms and no spin–orbit coupling. They hold for this slab and coverage, and the slab's size wasn't varied for this case."], "doubts": ["Some of these results are doubtful; see the notes after them."], "reacting_bonds": {"site_and_mechanism": "towards a Co atom bonded to nine Co and one W", "bonds_to_break": ["W65–C74"], "pairs_that_the_search_drew_together": ["C74–Co49"]}, "outcome": "One saddle was found on the path.", "values": [{"quantity": "barrier", "definition": "The energy of the saddle less that of the path's start.", "eV": {"r²SCAN+rVV10": 0.42, "rev-vdW-DF2": 0.45, "RPBE": 0.26}, "agreement": "The slab's 2 methods with dispersion span 0.03 eV, or 7% of r²SCAN+rVV10's value.", "zero_point_term_to_add_eV": {"r²SCAN+rVV10": -0.01}}, {"quantity": "reverse barrier", "definition": "The energy of the saddle less that of the path's end.", "eV": {"r²SCAN+rVV10": 0.0, "rev-vdW-DF2": 0.01, "RPBE": -0.01}, "agreement": "The slab's 2 methods with dispersion span 0.01 eV.", "zero_point_term_to_add_eV": {"r²SCAN+rVV10": 0.0}}, {"quantity": "reaction energy"}, {"quantity": "reaction energy to the lowest product found"}], "rate_constants": {"about": "log₁₀ of rates in s⁻¹ over one saddle at one site, by harmonic transition-state theory. Each takes its method's energies, and r²SCAN+rVV10's quantum vibrations of the atoms that the zero-point terms cover, with those under 50 cm⁻¹ raised to that. The spread is that of the methods with dispersion. It isn't the whole error, since tunnelling, other paths, anharmonic motion and the other atoms' entropy are left out. None is given where a barrier is too low for the theory, or from a molecule that the method binds by under 3kT. They haven't been checked against measurements, and aren't rates of growth or etching.", "tables": [{"of": "From the path's start over the saddle.", "rates": [{"celsius": 100, "log10_per_second": {"r²SCAN+rVV10": 7.5, "rev-vdW-DF2": 7.1, "RPBE": 9.6}, "spread_in_decades": 0.4}, {"celsius": 200, "log10_per_second": {"r²SCAN+rVV10": 8.7, "rev-vdW-DF2": 8.4, "RPBE": 10.4}, "spread_in_decades": 0.3}, {"celsius": 300, "log10_per_second": {"r²SCAN+rVV10": 9.5, "rev-vdW-DF2": 9.3, "RPBE": 10.9}, "spread_in_decades": 0.2}, {"celsius": 400, "log10_per_second": {"r²SCAN+rVV10": 10.1, "rev-vdW-DF2": 9.9, "RPBE": 11.2}, "spread_in_decades": 0.2}]}]}, "states": {"about": "All of these are r²SCAN+rVV10's, unless a key names another method. An atom's number is its place in the cell, and a bonded neighbour is any atom within about 1.3 times the sum of the covalent radii, which at a saddle can be a mere contact. Energies count from the surface before the step, with any arriving gas far away. An imaginary wavenumber is from DFT's curvature along a direction that the optimiser's model gave, so its size is a lower limit. Stiff vibrations are the harmonic ones above 1300 cm⁻¹, of the atoms around the reacting bonds alone. Atoms' moments are Hirshfeld's. A d band's centre is taken from 10 eV below the Fermi level to 5 eV above. The dipole is the whole cell's, and is positive where its positive end is on top.", "in_order": [{"state": "the surface before the step", "is": "a minimum", "energy_eV": 0.0, "lengths_Å": {"W65–C74": 2.05, "C74–Co49": 3.33}, "stiff_vibrations_per_cm": [1577, 1626, 2038], "bonded_neighbours_Å": {"Co49": "9 Co at 2.41 to 2.49, W65 2.74", "W65": "C76 2.00, C74 2.05, C72 2.05, C70 2.12, C68 2.12, Co53 2.57, Co52 2.57, Co49 2.74", "C74": "O75 1.14, W65 2.05"}, "bader_charges_e": {"Co49": -0.08, "W65": 1.44, "C74": 0.88}, "moments_muB": {"cell": 114.08, "Co49": 1.79, "W65": 0.05, "C74": 0.02}, "work_function_eV": 5.41, "d_band_centres_from_the_fermi_level_eV": {"Co49": -1.83, "W65": -1.4}, "cell's_moment_by_method_muB": {"r²SCAN+rVV10": 114.1, "rev-vdW-DF2": 104.3, "RPBE": 105.4}, "dipole_e_Å": -0.11}, {"state": "the path's start", "is": "a minimum", "energy_eV": -0.32, "lengths_Å": {"W65–C74": 2.56, "C74–Co49": 1.89}, "stiff_vibrations_per_cm": [1346, 1509, 1576, 1631], "bonded_neighbours_Å": {"Co49": "C74 1.89, 9 Co at 2.41 to 2.49, W65 2.69", "W65": "C68 1.96, C76 2.01, C72 2.05, C70 2.15, C74 2.56, O75 2.30, Co53 2.55, Co52 2.62, Co49 2.69", "C74": "O75 1.23, Co49 1.89, Co61 1.98, Co64 1.99, W65 2.56"}, "bader_charges_e": {"Co49": 0.0, "W65": 1.52, "C74": 0.37}, "moments_muB": {"cell": 113.65, "Co49": 1.42, "W65": 0.11, "C74": -0.1}, "work_function_eV": 5.42, "dipole_e_Å": -0.13, "other_bonds_since_the_reactants": "Co61–C74, Co64–C74 and W65–O75 formed"}, {"state": "the saddle", "is": "a saddle", "energy_eV": 0.1, "lengths_Å": {"W65–C74": 2.92, "C74–Co49": 1.77}, "imaginary_wavenumber_per_cm": 29, "stiff_vibrations_per_cm": [1395, 1575, 1623, 1835], "bonded_neighbours_Å": {"Co49": "C74 1.77, 9 Co at 2.45 to 2.55, W65 2.71", "W65": "C68 1.92, C76 2.01, C72 2.04, C70 2.14, Co53 2.54, Co52 2.59, Co49 2.71", "C74": "O75 1.18, Co49 1.77, Co61 2.11"}, "bader_charges_e": {"Co49": -0.02, "W65": 1.4, "C74": 0.64}, "moments_muB": {"cell": 113.6, "Co49": 1.15, "W65": 0.07, "C74": -0.06}, "work_function_eV": 5.48, "dipole_e_Å": -0.16, "other_bonds_since_the_reactants": "Co61–C74 formed, and Co53–C68 parted"}, {"state": "the path's end", "is": "a minimum", "energy_eV": 0.09, "lengths_Å": {"W65–C74": 3.22, "C74–Co49": 1.79}, "stiff_vibrations_per_cm": [1391, 1576, 1623, 1818], "bonded_neighbours_Å": {"Co49": "C74 1.79, 9 Co at 2.43 to 2.58, W65 2.74", "W65": "C68 1.93, C76 2.01, C72 2.04, C70 2.13, Co53 2.52, Co52 2.56, Co49 2.74", "C74": "O75 1.18, Co49 1.79, Co61 2.12, Co50 2.23"}, "bader_charges_e": {"Co49": -0.01, "W65": 1.37, "C74": 0.63}, "moments_muB": {"cell": 113.6, "Co49": 1.23, "W65": 0.06, "C74": -0.07}, "work_function_eV": 5.5, "dipole_e_Å": -0.16, "other_bonds_since_the_reactants": "Co50–C74 and Co61–C74 formed, and Co53–C68 parted"}]}, "structures": {"about": "Positions in Å of the reacting groups and the atoms that hold them, with the vacuum along +z. The slab is periodic in its plane, so two bonded atoms may be printed a cell apart. The minima and saddles are r²SCAN+rVV10's.", "the path's start": "Co49 -3.71 9.25 11.99; Co50 -4.94 11.39 11.96; Co61 -6.12 9.23 12.13; Co64 -4.95 7.11 12.04; W65 -2.33 8.59 14.20; C74 -4.76 8.55 13.40; O75 -4.58 8.31 14.60", "the saddle": "Co49 -3.69 9.23 12.18; Co50 -4.92 11.38 11.98; Co61 -6.17 9.23 12.00; Co64 -4.93 7.11 11.97; W65 -2.02 8.50 14.20; C74 -4.78 9.25 13.58; O75 -5.30 9.24 14.63", "the path's end": "Co49 -3.68 9.22 12.22; Co50 -4.92 11.38 12.00; Co61 -6.18 9.23 11.98; Co64 -4.93 7.12 11.96; W65 -1.94 8.43 14.19; C74 -4.80 9.74 13.51; O75 -5.31 9.92 14.56"}, "notes_on_the_results": {"doubts": ["At the saddle none of the step's own bonds is clearly forming or breaking: each is either well beyond a bond's length or little changed by the unstable mode, in which O75 moves most. So it's either a very loose saddle or that of another motion on the way, such as a group's turning. Values that rest on it are this path's, and a better path may lie lower."]}, "run_times": ["search for the lowest product with the learned potential PET-MAD and D3(BJ), 2 runs (77 atoms): 222 to 341 s each on 16 vCPUs (AMD EPYC, Intel Xeon).", "first guesses at the step's saddles with the learned potential PET-MAD and D3(BJ), 2 runs (77 atoms): 285 to 743 s each on 16 vCPUs (AMD EPYC).", "relaxations with a learned potential, and not DFT, 2 runs (77 atoms): 11 to 74 s each on one shared H100.", "checks of the proposed structures with the learned potential PET-MAD and D3(BJ), 3 runs (77 atoms): 18 to 163 s each on 8 vCPUs (AMD EPYC, Intel Xeon).", "r²SCAN+rVV10 relaxation in our DFT code, with the learned potential PET-OMat choosing the steps (64 atoms): 409 s on 16 vCPUs (AMD EPYC).", "r²SCAN+rVV10 single point in our DFT code, with a search for lower electronic states, 14 runs (64 to 77 atoms): 385 to 955 s each on 16 vCPUs (AMD EPYC, Intel Xeon, Intel Xeon 6975P-C).", "r²SCAN+rVV10 relaxation of a molecule in our DFT code, with the learned potential PET-MAD choosing the steps, 2 runs (13 atoms): 105 to 215 s each on 8 vCPUs (AMD EPYC).", "r²SCAN+rVV10 single point of a molecule in our DFT code, with a search for lower electronic states (13 atoms): 50 s on 8 vCPUs (AMD EPYC).", "r²SCAN+rVV10 relaxation in our DFT code, with the learned potential PET-MAD choosing the steps, 10 runs (77 atoms): 942 to 4,609 s each on 16 vCPUs (AMD EPYC, Intel Xeon).", "search for the step's paths with the learned potential PET-MAD and D3(BJ) (77 atoms): 2,942 s on 16 vCPUs (AMD EPYC).", "searches for saddles and their ends with a learned potential, and not DFT, 3 runs (77 atoms): 17 to 130 s each on one shared H100.", "turning groups about their bonds, with no energies: 3 s on 4 vCPUs (AMD EPYC).", "r²SCAN+rVV10 search for saddles and their ends in our DFT code, with the learned potential PET-MAD choosing the steps (77 atoms): 11,532 s on 16 vCPUs (Intel Xeon).", "rev-vdW-DF2 single point in our DFT code, with a search for lower electronic states, 2 runs (77 atoms): 335 to 362 s each on 16 vCPUs (AMD EPYC 9755).", "RPBE single point in our DFT code, with a search for lower electronic states, 2 runs (77 atoms): 334 to 340 s each on 16 vCPUs (AMD EPYC 9755, Intel Xeon 6975P-C).", "rev-vdW-DF2 single points on 3 structures in our DFT code, with a search for lower electronic states (77 atoms): 791 s on 16 vCPUs (AMD EPYC).", "RPBE single points on 3 structures in our DFT code, with a search for lower electronic states (77 atoms): 1,510 s on 16 vCPUs (Intel Xeon Platinum 8488C).", "r²SCAN+rVV10 force constants by finite differences in our DFT code, 4 runs (77 atoms): 3,245 to 6,017 s each on 16 vCPUs (AMD EPYC, AMD EPYC 9755, Intel Xeon 6975P-C)."]}